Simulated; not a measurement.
{"formula": "Ti3Cu2In2", "space_group": "Cmmm", "property": "magnetic ground state among collinear orders", "method": {"name": "r²SCAN", "program": "dft", "known_error": "On metals with no moment on V to Ni or in an f shell in our tests, it told rightly whether a magnet has a net moment or is an antiferromagnet in 4 of 7, gave moments to 7 of 18 that have no magnetic order, and made weak magnets' moments several times too large. Its competing phases and elements may have used any of our builds. Put on one zero, their energies agreed within 0.13 meV per atom in nine of ten, but about one magnetic run in fifty ended in another state."}, "notes": ["The moments are spins alone, and a site's is that within a sphere whose radius is about 0.4 of its atom's shortest bond.", "A label such as Ti1 counts that element's sites, in the structure's order.", "r²SCAN can give a metal moments that are too large, or that the real one lacks, and can choose the wrong order."], "caution": "Some of these results are doubtful; see the notes after them.", "values": {"magnetic_order": "antiferromagnetic", "kind_of_order_is_decided_in_this_method": true, "net_moment_μB_per_formula_unit": 0.0, "site_moments_μB": {"Ti1": [1.0, -1.0], "Ti2": [0.76, -0.76]}, "list_of_orders": [{"order": "the ground state's order (spins opposed in none of the Ti1–Ti1 pairs at 2.92 Å, none of the Ti1–Ti2 pairs at 3.15 Å and half of the Ti2–Ti2 pairs at 3.87 Å)", "energy_meV_per_magnetic_atom": -23}, {"order": "spins opposed in none of the Ti1–Ti1 pairs at 2.92 Å, all of the Ti1–Ti2 pairs at 3.15 Å and none of the Ti2–Ti2 pairs at 3.87 Å", "energy_meV_per_magnetic_atom": -6.8}, {"order": "spins opposed in none of the Ti1–Ti1 pairs at 2.92 Å, half of the Ti1–Ti2 pairs at 3.15 Å and all of the Ti2–Ti2 pairs at 3.87 Å", "energy_meV_per_magnetic_atom": -6.1}, {"order": "parallel spins (0.3 to 0.7 μB on Ti)", "energy_meV_per_magnetic_atom": 0}, {"order": "spins opposed in all of the Ti1–Ti1 pairs at 2.92 Å, none of the Ti1–Ti2 pairs at 3.15 Å and all of the Ti2–Ti2 pairs at 3.87 Å (0.4 to 0.7 μB on Ti)", "energy_meV_per_magnetic_atom": 27}]}, "structure": {"cell": {"a": 4.241, "b": 18.98, "c": 2.915}, "sites": [["Ti", "2a", 0, 0, 0], ["Ti", "4i", 0, 0.1637, 0], ["Cu", "4j", 0, 0.2812, 0.5], ["In", "4j", 0, 0.4192, 0.5]], "relaxed_in": "r²SCAN", "starting_structure": "a calculated one from the Alexandria database"}, "ground_state": {"method": "r²SCAN", "program": "dft", "energy_above_hull_meV_per_atom": 52}, "notes_on_the_results": {"notes": ["By their coarse meshes of k-points, the list's energies can be several meV off.", "Spins are parallel out to 3.11 Å, and opposed in half of the Ti2–Ti2 pairs at 3.90 Å and in all of the Ti1–Ti1 pairs at 4.24 Å.", "This is the lowest state found from 12 collinear starts. The list's distances and energies, per Ti, are from rougher runs with fewer k-points, on the structure relaxed from parallel spins. With the two compared states relaxed and with the full k-points, this state lies 16.7 meV per Ti below parallel spins. The list leaves out further states, from −4.3 up."]}}